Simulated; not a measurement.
{"formula": "MgZr2Au3", "space_group": "P4/mmm", "property": "orbital make-up of the electronic states", "method": {"name": "r²SCAN, with Löwdin's projections of the states", "program": "our DFT code", "known_error": "In our tests on 61 crystals, our DFT code and VASP agreed within 0.05 eV on a centre and 1 point on a share nine times in ten, but another choice of orbitals often changes a share by 10 to 60% of itself, and typically moves a centre by 0.1 eV, or by 0.3 for an early metal's d and 0.7 for a metal's p."}, "notes": ["Our DFT code projects the states on free atoms' orbitals, made orthogonal by Löwdin's method, and our own script averages over energy, so counts and shares are approximate.", "A shell's centre is the mean energy of the middle 80% of its filled states, over all its element's atoms, and its marks are the means around their 10% and 90% points. Its count includes its share of the bonds, so a formally empty shell has one too.", "Energies are from the Fermi level, and states are counted down to −12 eV, or −17 for Zr 4d. A shell may have gaps between its marks, so its centre is a mean and needn't be a level. Weight in a distant band can pull a mark far out, and the centre too.", "Densities of states are of both spins, and are converged to about 5%, except beside narrow peaks and in dips. Those at the Fermi level are averaged over about 0.1 eV, so beside a steep edge they take in its tail.", "The rest of the states lies in shells that aren't named, such as most elements' outer s, or in no orbital, as between the atoms. Most metals' empty p shells aren't projected on, so their neighbours' counts and shares take in part of that weight.", "These states are calculated without spin–orbit coupling, which would split Au 5d."], "caution": "The crystal's structure or ground state is in some doubt; see the notes after the results.", "values": {"filled_shells": {"Zr 4d": {"electrons_per_atom": 3.1, "centre_eV": -2.24, "lower_mark_eV": -5.9, "upper_mark_eV": -0.3}, "Au 5d": {"electrons_per_atom": 9.6, "centre_eV": -5.13, "lower_mark_eV": -6.1, "upper_mark_eV": -3.8}}, "states_at_the_fermi_level_per_eV_per_atom": 0.55, "mean_states_per_eV_per_atom_in_ranges_from_the_fermi_level": {"−1.5 to 0 eV": 0.61, "−0.3 to 0 eV": 0.61, "0 to 0.3 eV": 0.6, "0 to 1.5 eV": 0.59}, "shares_at_the_fermi_level_percent": {"Zr 4d": 60, "Au 5d": 9, "the rest": 31}, "states_at_the_fermi_level_per_eV_per_atom_of_its_element": {"Zr 4d": 0.99, "Au 5d": 0.098}}, "structure": {"cell": {"a": 3.175, "c": 11.313}, "sites": [["Mg", "1a", 0, 0, 0], ["Zr", "2g", 0, 0, 0.3251], ["Au", "1d", 0.5, 0.5, 0.5], ["Au", "2h", 0.5, 0.5, 0.1539]], "relaxed_in": "r²SCAN", "starting_structure": "a calculated one from the Alexandria database"}, "ground_state": {"method": "r²SCAN", "program": "our DFT code", "energy_above_hull_meV_per_atom": 59, "magnetic_order": "antiferromagnetic"}, "notes_on_the_results": {"notes": ["Within 1.5 eV of the Fermi level the density of states, per eV and atom and averaged over about 0.1 eV, is highest (0.74) at +0.65 eV. Within 1.5 eV of the Fermi level it is lowest (0.41) at the upper end of that range.", "The remaining notes are on the crystal's structure and ground state.", "DFT often gives a metal weak moments that the real one lacks, so this one's may not be real."]}, "run_times": {"this_property": ["Our DFT code, r²SCAN single point with density of states (12 atoms, 363 k-points, 1,323-point k-mesh for the density of states, spin-polarised): 48 s on 16 vCPUs (AMD EPYC)."]}}